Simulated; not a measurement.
{"formula": "FeOBr", "space_group": "Pmmn", "property": "relaxed structure and formation energy", "method": {"name": "r²SCAN+U+rVV10 (U = 2.5 eV on Fe)", "program": "dft", "known_error": "On oxides and halides with a U in our tests, it missed measured formation enthalpies by 0.03 eV per atom and volumes by 2% on average. Its competing phases and elements may have used any of our builds. Put on one zero, their energies agreed within 0.13 meV per atom in nine of ten, but about one magnetic run in fifty ended in another state."}, "notes": ["A learned potential took the relaxation's first steps, and DFT finished it. No distortion of lower symmetry was looked for, except any that an order of spins or orbitals brings, so the crystal may be unstable against one.", "The hull is built from a list of measured and predicted phases of these elements, in the same method. Most of those were relaxed by a learned potential and then loosely by DFT, which in a few left the potential's cell as it was.", "The energies of the metals with a U, and of O₂, F₂ and Cl₂, each have a shift that is fitted to measured formation enthalpies.", "The formation energy is relative to Fe's fitted energy, O₂'s fitted energy and solid Br₂.", "Our list of phases has no other structure of this formula, so none was compared.", "A non-collinear magnetic order, of which none was calculated, may be lower.", "Its gap is called direct or indirect in the zone of the magnetic cell, which is twice as large as the crystal's primitive cell and folds its bands.", "In our tests on oxides, the gap in r²SCAN with a U missed measured ones by 0.5 eV on average, and was about as often too wide as too narrow.", "r²SCAN+U+rVV10 can choose the wrong magnetic order, or give one to a crystal that really has none."], "caution": "Some of these results are doubtful; see the notes after them.", "values": {"formation_energy_eV_per_atom": -1.229, "energy_above_hull_meV_per_atom": 16, "band_gap_eV": 1.63, "gap_is_direct": false, "least_direct_gap_eV": 1.65, "density_g_per_cm3": 4.66, "volume_Å3_per_atom": 18.03, "magnetic_order": "antiferromagnetic", "kind_of_order_is_decided_in_this_method": true, "net_moment_μB_per_formula_unit": 0.0, "dimensions_of_bonding": 2, "is_polar": false, "nearest_neighbours_Å": {"Fe–O": 1.96, "Fe–Br": 2.53}, "neighbours": {"Fe": "4 O (2 at 1.96 and 2 at 2.11 Å) and 2 Br at 2.53 Å", "O": "4 Fe (2 at 1.96 and 2 at 2.11 Å)", "Br": "2 Fe at 2.53 Å (85° apart)"}, "shortest_distances_of_other_pairs_Å": {"Fe–Fe": 3.1}, "lowest_mixture_of_other_formulas": [{"formula": "Fe2O3", "space_group": "R-3c", "share_of_atoms": 0.556, "formation_energy_eV_per_atom": -1.715, "structure_is_from": "the Materials Project"}, {"formula": "FeBr3", "space_group": "R-3", "share_of_atoms": 0.444, "formation_energy_eV_per_atom": -0.658, "structure_is_from": "the Materials Project"}], "energy_above_that_mixture_meV_per_atom": 16}, "structure": {"origin_choice": 2, "cell": {"a": 3.41, "b": 3.778, "c": 8.398}, "sites": [["Fe", "2a", 0.25, 0.25, 0.1057], ["O", "2b", 0.25, 0.75, 0.0414], ["Br", "2b", 0.25, 0.75, 0.6721]], "relaxed_in": "r²SCAN+U+rVV10 (U = 2.5 eV on Fe)", "before_relaxation": {"source": "a calculated one from the Alexandria database", "space_group": "Pmmn", "origin_choice": 2, "cell": {"a": 3.421, "b": 3.915, "c": 9.134}, "sites": [["Fe", "2a", 0.25, 0.25, 0.0949], ["O", "2b", 0.25, 0.75, 0.0394], ["Br", "2b", 0.25, 0.75, 0.6968]]}}, "notes_on_the_results": {"notes": ["Through its 4 O and 2 Br, Fe shares edges with 6 Fe, and corners with 2 Fe (Fe–O–Fe 148°).", "The strongest bonds, judged by their lengths, form layers, and the shortest contact between those is Br–Br at 3.85 Å.", "The relaxed crystal is itself among the listed phases, one built by analogy with a form of FeOCl.", "In rougher runs, whose k-points may differ, another magnetic order lies only 0.2 meV per Fe below the one that is given, and has a gap in r²SCAN+U+rVV10 that is about 0.4 eV wider.", "In its magnetic order, a distortion strains the crystal by up to 0.5%, which is averaged out in the structure that is given.", "Occupations of the d shells' natural orbitals, out of 1 for each spin, with U = 2.5 eV on Fe: Fe, majority 1.00 × 3, 0.99 × 2 and minority 0.31, 0.27, 0.13, 0.08 × 2."]}, "run_times": {"relaxation_and_ground_state": ["r²SCAN+U+rVV10 single point, 17 runs: from 4 s (6 atoms, 60 k-points, light settings) to 25 s (12 atoms, 32 k-points, spin-polarised, light settings) on 4 vCPUs, summing to 3.0 min.", "r²SCAN+U+rVV10 single point, 4 runs (spin-polarised, light settings): from 5 s (12 atoms, 90 k-points) to 17 s (12 atoms, 32 k-points) on 16 vCPUs, summing to 40 s.", "r²SCAN+U+rVV10 relaxation, 3 runs (spin-polarised): from 7 s (6 atoms, 80 k-points, 8 steps) to 12 s (6 atoms, 336 k-points, 2 steps) on 16 vCPUs (AMD EPYC), summing to 28 s.", "r²SCAN+U+rVV10 relaxation (12 atoms, 40 k-points, spin-polarised, 7 steps): 21 s on 4 vCPUs (AMD EPYC 9R45).", "r²SCAN+U+rVV10 single point with band energies, 2 runs (12 atoms, 192 k-points, spin-polarised): 3 s (bands at 42 k-points) and 3 s (bands at 93 k-points) on one H100 GPU.", "Together these used 31 vCPU-minutes and 6 s of an H100."]}}